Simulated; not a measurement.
{"formula": "HfV2O6", "space_group": "C2/m", "property": "magnetic ordering temperature, exchange couplings and magnons", "method": {"name": "r²SCAN+U (U = 1 eV on V) fit to collinear orders' energies, with a classical Monte Carlo", "program": "The DFT code and UppASD 6.0.2", "known_error": "On oxides and fluorides with a U it was mostly too low, and came within a quarter of the measured ordering temperature for 7 of 9 in our first test but only 1 of 11 in a second, where it gave 0.1 to 2 times the measured one, and it was far too high for a ferromagnetic iodide."}, "notes": ["The couplings are from the energies of collinear orders, with the relaxed crystal held. 19 runs were made, in cells of up to 18 atoms. The k-meshes have 40 to 80 points.", "The magnons are from linear spin-wave theory without anisotropy.", "The Curie–Weiss temperature is much rougher than an ordering temperature, and can have the wrong sign where couplings compete.", "A coupling's neighbours are the number of such pairs that an atom of its first site has, on average.", "With the same couplings, quantum spins S would have mean-field and Curie–Weiss temperatures (S + 1)/S times as large as these classical ones.", "With a U the couplings and magnons may still be too strong. Classical spins order too low, which can hide that in the temperature.", "The values leave out spin–orbit coupling.", "The remaining notes are on the crystal's structure and ground state.", "r²SCAN+U can choose the wrong magnetic order, or give one to a crystal that really has none.", "A U can give moments to a compound with one d electron that really has none, as it does the metal SrVO₃, and VO₂, whose ions really pair."], "structure": {"cell": {"a": 10.33, "b": 3.385, "c": 7.069, "beta": 97.7}, "sites": [["Hf", "2a", 0, 0, 0], ["V", "4i", 0.2534, 0, 0.677], ["O", "4i", 0.1188, 0, 0.7857], ["O", "4i", 0.1926, 0, 0.4003], ["O", "4i", 0.397, 0, 0.8784]], "relaxed_in": "r²SCAN+U (U = 1 eV on V)", "starting_structure": "a calculated one from the Alexandria database"}, "values": {"neel_temperature_K": 16, "mean_field_temperature_K": 64, "curie_weiss_temperature_K": 58, "model_keeps_the_order": true, "magnon_bandwidth_meV": 77, "fastest_magnon_speed_km_per_s": 1.8, "slowest_magnon_speed_km_per_s": 0.62, "mean_spins_with_what_they_induce_μB": {"V": 1.0}, "chief_couplings": [{"pair": "V–V", "distance_Å": 3.01, "neighbours": 2, "spins": "parallel", "J_meV": 9.3}, {"pair": "V–V", "distance_Å": 3.39, "neighbours": 2, "spins": "parallel", "J_meV": -1.6}, {"pair": "V–V", "distance_Å": 5.44, "neighbours": 4, "spins": "parallel", "J_meV": 0.09}, {"pair": "V–V", "distance_Å": 5.97, "neighbours": 1, "spins": "parallel", "J_meV": -0.05}, {"pair": "V–V", "distance_Å": 6.37, "neighbours": 1, "spins": "opposed", "J_meV": -0.08}, {"pair": "V–V", "distance_Å": 7.21, "neighbours": 2, "spins": "opposed", "J_meV": -0.33}]}, "ground_state": {"method": "r²SCAN+U", "program": "dft", "energy_above_hull_meV_per_atom": 57, "magnetic_order": "antiferromagnetic"}, "notes_on_the_results": {"notes": ["They are fitted to E = −Σ J e·e over pairs of unit vectors, so a positive J favours parallel spins. There are 9 couplings, out to 7.2 Å, which take in those of longer bonds. Of the couplings, 3 are too small to tell from none, and taken as none. The fit has no separate term for 5 bonds within that reach. The fit misses the energies by 0.03 meV per spin, where those energies span 20 meV per spin.", "All of one atom's couplings add up to: V +16.4 meV. In such a sum each counts as positive where it favours this order. In the model, parallel spins lie 0.74 meV per spin above this order, with the structure held.", "In the model this order is stable against every small turn, so no spiral, canting or other order lies lower."]}, "run_times": {"this_property": ["r²SCAN+U single point, 12 runs (spin-polarised): from 12 s (9 atoms, 80 k-points) to 29 s (18 atoms, 40 k-points) on 4 vCPUs (AMD EPYC), summing to 4.2 min.", "r²SCAN+U single point, 7 runs (18 atoms, 48 k-points, spin-polarised): 9 to 23 s each on 16 vCPUs (AMD EPYC), summing to 86 s.", "UppASD, classical Heisenberg Monte Carlo temperature scan with the model's ground state and spin waves (4 spins and 24 couplings per cell, supercells of some thousands of spins): 19 s on 16 vCPUs (AMD EPYC).", "Together these used 45 vCPU-minutes."]}}